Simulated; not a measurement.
{"formula": "Sr3Ca3As4P2", "space_group": "P-62m", "property": "dielectric response", "method": {"name": "r²SCAN perturbation theory for the field, and r²SCAN+rVV10 finite displacements for the vibrations, at 0 K", "program": "dft", "known_error": "In our tests against measurements, in r²SCAN, electronic permittivities of main-group and closed-shell compounds were typically 4% too high (65 crystals), and static ones under 20 were 4% off (85, mostly measured at room temperature)."}, "notes": ["In our tests on crystals that have gaps under 1.5 eV and no Pb or Bi, the electronic permittivity was up to 40% off.", "The indices and the reflectance, at normal incidence, hold well below the gap and above the vibrations, and the polarisability is by Clausius and Mossotti's relation. A single permittivity is a mean over directions, and the single index and the reflectance follow from the mean electronic permittivity. The principal indices are listed lowest first, and the birefringence is their spread.", "Tensors have x along a and y in the plane of a and b, and a Born tensor is that of the atom at its site's listed position, with a row for each direction of the field.", "The listed frequencies are harmonic, at Γ and transverse, with each degenerate set given once. Stability away from Γ wasn't calculated.", "The static permittivity is for a cell that keeps its shape, so it leaves out any part from a piezoelectric strain."], "caution": "Some of these results are doubtful; see the notes after them.", "values": {"static_permittivity": 11.6, "electronic_permittivity": 7.37, "ionic_permittivity": 4.25, "refractive_index": 2.71, "principal_refractive_indices": [2.477, 2.477, 3.135], "birefringence": 0.658, "reflectance_below_the_gap": 0.213, "electronic_polarisability_Å3_per_formula_unit": 53.6, "static_permittivity_tensor": [[9.73, 0, 0], [0, 9.73, 0], [0, 0, 15.4]], "electronic_permittivity_tensor": [[6.14, 0, 0], [0, 6.14, 0], [0, 0, 9.83]], "born_charges_e": [{"site": "Sr", "mean": 2.16, "tensor": [[1.98, 0, 0], [0, 2.1, 0], [0, 0, 2.4]]}, {"site": "Ca", "mean": 2.0, "tensor": [[2.12, 0, 0], [0, 2.08, 0], [0, 0, 1.8]]}, {"site": "As", "mean": -2.05, "tensor": [[-2.04, -0.02, 0], [0.02, -2.04, 0], [0, 0, -2.07]]}, {"site": "P", "mean": -2.15, "tensor": [[-2.13, 0, 0], [0, -2.13, 0], [0, 0, -2.17]]}], "infrared_active_frequencies_cm-1": [109, 120, 135, 143, 159, 180, 198, 200, 228], "permittivity_that_each_adds": [0.0, 0.22, 0.08, 0.19, 1.37, 0.55, 0.54, 0.27, 1.03], "other_optical_frequencies_cm-1": [98, 99, 104, 118, 122, 133, 161, 200, 202, 210, 247, 248, 355], "highest_polar_longitudinal_frequency_cm-1": 266}, "structure": {"cell": {"a": 7.951, "c": 6.034}, "sites": [["Sr", "3f", 0.3527, 0, 0], ["Ca", "3g", 0.6948, 0, 0.5], ["As", "4h", "1/3", "2/3", 0.2945], ["P", "2e", 0, 0, 0.1931]], "relaxed_in": "r²SCAN+rVV10", "starting_structure": "a calculated one from the Open Quantum Materials Database"}, "ground_state": {"method": "r²SCAN+rVV10", "program": "dft", "energy_above_hull_meV_per_atom": 18, "magnetic_order": "none"}, "notes_on_the_results": {"notes": ["The least direct gap is only 1.27 eV in r²SCAN+rVV10, whose gaps are usually too narrow, so the electronic permittivity and the figures that grow with it may be too large. In our tests r²SCAN's ε∞ was 7% above measurement in GaAs, but 29% in Cu₂O, whose band edge has d states.", "Of the 4.25 that the ions add to the mean permittivity, 1.37 comes from the vibration at 159 cm⁻¹ (kinetic energy 47% P, 43% Sr and 10% As), 1.03 from that at 228 cm⁻¹ (79% P and 14% Sr) and 0.55 from that at 180 cm⁻¹ (51% Ca, 34% As and 13% Sr). The lowest vibration that adds 0.1 or more is at 120 cm⁻¹ (49% As and 37% P), and adds 0.22. The polar vibrations' mean frequency, weighted by what each adds and taken over inverse squares, is 174 cm⁻¹.", "The lowest optical vibration's kinetic energy is 51% As and 48% Sr, and the highest one's 98% P.", "The remaining notes are on the crystal's structure and ground state.", "In r²SCAN+rVV10, a gap as narrow as this crystal's is often half the real one, or less."]}, "run_times": {"this_property": ["r²SCAN+rVV10 finite-difference Γ-point phonons with their ground state (12 atoms, 80 k-points): 61 s on 16 vCPUs (AMD EPYC).", "r²SCAN DFPT permittivity and Born charges with their ground state (12 atoms, 80 k-points, 175-point k-mesh for the density and further k-points of its own for the field's response): 1.9 min on 16 vCPUs (AMD EPYC).", "Together these used 47 vCPU-minutes."]}}